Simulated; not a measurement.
{"formula": "Nb4WRh", "space_group": "P2/m", "property": "orbital make-up of the electronic states", "method": {"name": "r²SCAN, with Löwdin's projections of the states", "program": "our DFT code", "known_error": "In our tests on 61 crystals, our DFT code and VASP agreed within 0.05 eV on a centre and 1 point on a share nine times in ten, but another choice of orbitals often changes a share by 10 to 60% of itself, and typically moves a centre by 0.1 eV, or by 0.3 for an early metal's d and 0.7 for a metal's p."}, "notes": ["Our DFT code projects the states on free atoms' orbitals, made orthogonal by Löwdin's method, and our own script averages over energy, so counts and shares are approximate.", "A shell's centre is the mean energy of the middle 80% of its filled states, over all its element's atoms, and its marks are the means around their 10% and 90% points. Its count includes its share of the bonds, so a formally empty shell has one too.", "Energies are from the Fermi level, and states are counted down to −12 eV, or −17 for Nb 4d and W 5d. A shell may have gaps between its marks, so its centre is a mean and needn't be a level. Weight in a distant band can pull a mark far out, and the centre too.", "Densities of states are of both spins, and are converged to about 5%, except beside narrow peaks and in dips. Those at the Fermi level are averaged over about 0.1 eV, so beside a steep edge they take in its tail.", "The rest of the states lies in shells that aren't named, such as most elements' outer s, or in no orbital, as between the atoms. Most metals' empty p shells aren't projected on, so their neighbours' counts and shares take in part of that weight.", "These states are calculated without spin–orbit coupling, which would split W 5d."], "values": {"filled_shells": {"Nb 4d": {"electrons_per_atom": 4.2, "centre_eV": -2.28, "lower_mark_eV": -4.3, "upper_mark_eV": -0.6}, "W 5d": {"electrons_per_atom": 4.9, "centre_eV": -2.31, "lower_mark_eV": -4.1, "upper_mark_eV": -0.8}, "Rh 4d": {"electrons_per_atom": 8.2, "centre_eV": -3.3, "lower_mark_eV": -4.5, "upper_mark_eV": -1.4}}, "states_at_the_fermi_level_per_eV_per_atom": 0.75, "mean_states_per_eV_per_atom_in_ranges_from_the_fermi_level": {"−1.5 to 0 eV": 0.98, "−0.3 to 0 eV": 0.71, "0 to 0.3 eV": 0.75, "0 to 1.5 eV": 0.81}, "shares_at_the_fermi_level_percent": {"Nb 4d": 60, "W 5d": 15, "Rh 4d": 13, "the rest": 11}, "states_at_the_fermi_level_per_eV_per_atom_of_its_element": {"Nb 4d": 0.67, "W 5d": 0.69, "Rh 4d": 0.6}}, "structure": {"cell": {"a": 7.215, "b": 3.253, "c": 9.085, "beta": 108.24}, "sites": [["Nb", "1a", 0, 0, 0], ["Nb", "1c", 0, 0, 0.5], ["Nb", "2n", 0.0041, 0.5, 0.2492], ["Nb", "2n", 0.3358, 0.5, 0.5824], ["Nb", "2n", 0.3372, 0.5, 0.0864], ["W", "2m", 0.3381, 0, 0.3317], ["Rh", "2m", 0.3331, 0, 0.8349]], "relaxed_in": "r²SCAN", "starting_structure": "a calculated one from the Alexandria database"}, "ground_state": {"method": "r²SCAN", "program": "our DFT code", "energy_above_hull_meV_per_atom": 44, "magnetic_order": "none"}, "notes_on_the_results": {"notes": ["Within 1.5 eV of the Fermi level the density of states, per eV and atom and averaged over about 0.1 eV, is highest (1.32) at the lower end of that range. Within 1.5 eV of the Fermi level it is lowest (0.69) at −0.25 eV."]}, "run_times": {"this_property": ["Our DFT code, r²SCAN single point with density of states (12 atoms, 220 k-points, 1,600-point k-mesh for the density of states): 55 s on 16 vCPUs (AMD EPYC)."]}}